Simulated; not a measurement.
{"formula": "AgO", "space_group": "P4_2/mmc", "property": "relaxed structure and formation energy", "method": {"name": "r²SCAN", "program": "dft", "known_error": "On oxides and halides in our tests, it missed measured formation enthalpies by 0.07 eV per atom and volumes by 1% on average. Its competing phases and elements may have used any of our builds. Put on one zero, their energies agreed within 0.13 meV per atom in nine of ten, but about one magnetic run in fifty ended in another state."}, "notes": ["A learned potential took the relaxation's first steps, and DFT finished it. No distortion of lower symmetry was looked for, except any that an order of spins or orbitals brings, so the crystal may be unstable against one.", "The hull is built from a list of measured and predicted phases of these elements, in the same method. Most of those were relaxed by a learned potential and then loosely by DFT, which in a few left the potential's cell as it was.", "In our tests the cohesive energies of 22 transition metals missed by 0.4 eV per atom on average, and a compound carries its elements' errors in proportion.", "The states at the Fermi level are averaged over about 0.1 eV.", "The formation energy is relative to fcc Ag and O₂ molecules.", "The relaxed crystal is itself among the listed phases, one from the Materials Project."], "caution": "Some of these results are doubtful; see the notes after them.", "values": {"formation_energy_eV_per_atom": -0.153, "energy_above_hull_meV_per_atom": 0, "cohesive_energy_eV_per_atom": 3.01, "band_gap_eV": 0.0, "states_at_fermi_level_per_eV_per_atom": 0.42, "unenhanced_sommerfeld_coefficient_mJ_per_K2_per_mol_of_atoms": 1.0, "density_g_per_cm3": 7.08, "volume_Å3_per_atom": 14.52, "magnetic_order": "none", "dimensions_of_bonding": 3, "is_polar": false, "nearest_neighbours_Å": {"Ag–O": 2.13}, "neighbours": {"Ag": "4 O at 2.13 Å [AgO₄ square, angles 81 to 99°]", "O": "4 Ag at 2.13 Å"}, "shortest_distances_of_other_pairs_Å": {"Ag–Ag": 3.24}, "lowest_mixture_of_other_formulas": [{"formula": "Ag4O3", "space_group": "I4_1/amd", "share_of_atoms": 0.875, "formation_energy_eV_per_atom": -0.132, "structure_is_by_analogy": true}, {"formula": "O2", "space_group": "C2/m", "share_of_atoms": 0.125, "formation_energy_eV_per_atom": -0.028, "structure_is_from": "the Materials Project"}], "energy_above_that_mixture_meV_per_atom": -34}, "measured": ["Measured on AgO (P21/c): band gap 1.1 eV (upper end of a quoted experimental range).", "Measured on AgO (monoclinic, P21/c): band gap 0.7 eV.", "Measured on AgO (P21/c): density 7.48 g/cm³.", "Measured on AgO (P21/c): density 7.4 g/cm³ (pycnometer).", "Measured on AgO (P21/c): density 7.5 g/cm³ (298 K).", "Measured on Ag2O2 (P21/c): formation enthalpy -24.28 kJ/mol.", "Measured on Ag2O2 (P21/c): formation enthalpy -24.3 kJ/mol (single crystal, 298 K).", "Measured on Ag2O2 (P21/c): formation enthalpy -24.7 kJ/mol (298 K).", "Measured on AgO (C2/c): volume 13.33 Å³/atom (diffraction)."], "structure": {"cell": {"a": 3.237, "c": 5.543}, "sites": [["Ag", "2c", 0, 0.5, 0], ["O", "2e", 0, 0, 0.25]], "relaxed_in": "r²SCAN", "before_relaxation": {"source": "a calculated one from the Materials Project", "space_group": "C2/c", "cell": {"a": 4.706, "b": 4.418, "c": 5.555, "beta": 93.89}, "sites": [["Ag", "4c", 0.25, 0.25, 0], ["O", "4e", 0, 0.0214, 0.25]]}}, "notes_on_the_results": {"notes": ["The crystal's relaxation began in space group C2/c with 4 atoms in the primitive cell, and ended within 0.03 Å of the higher symmetry of space group P4_2/mmc.", "Through its 4 O, Ag shares edges with 2 Ag, and corners with 8 Ag (Ag–O–Ag 115°).", "Another structure of this formula, a measured one (COD 1509688) in space group P2_1/c, lies 2 meV per atom below the crystal, which counts as a tie, and its volume is about 7% smaller.", "No lower state came from starting with parallel or opposed spins.", "By the formula's charges, there are holes on its Ag or its anions, which r²SCAN may spread too far. So the real crystal may have moments or a gap, as most other salts with such holes do in our calculations."]}, "run_times": {"relaxation_and_ground_state": ["r²SCAN single point, 18 runs: from 2 s (4 atoms, 300 k-points, light settings) to 10 s (8 atoms, 192 k-points, spin-polarised, light settings) on 4 vCPUs (AMD EPYC), summing to 1.9 min.", "r²SCAN relaxation, 2 runs (4 atoms): 7 s (3,600 k-points, 5 steps) and 9 s (720 k-points, 9 steps) on 16 vCPUs (AMD EPYC).", "r²SCAN relaxation (4 atoms, 640 k-points, 8 steps): 13 s on 4 vCPUs (AMD EPYC).", "r²SCAN single point with band energies (4 atoms, 720 k-points, bands at 333 k-points): 7 s on 4 vCPUs (AMD EPYC).", "Together these used 13 vCPU-minutes."]}}